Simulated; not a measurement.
{"formula": "ZnGaAl5", "space_group": "P4/mmm", "property": "Bader charges", "method": {"name": "r²SCAN, with Bader's analysis of the density", "program": "our DFT code", "known_error": "In our tests on over 100 crystals, our DFT code's and VASP's mean charges of an element differed by 0.01 e in the median, and by about 0.3 e at most, in perchlorates, where our DFT code's match a calculation with all the electrons."}, "notes": ["A Bader charge is not an oxidation state: in a salt it's usually smaller, and in an alloy it also counts how the atoms share the space.", "Our own script averages the atoms' charges, and gives any maximum of the density on a bond between two like atoms of a non-metal or metalloid to those atoms.", "Electrons between the atoms, as in an electride, count as an atom's unless the density has a maximum there."], "values": {"mean_charges_e": {"Zn": -1.38, "Ga": -0.84, "Al": 0.44}, "mean_basin_volumes_Å3": {"Zn": 22.8, "Ga": 20.1, "Al": 15.3}}, "structure": {"cell": {"a": 3.954, "c": 7.624}, "sites": [["Zn", "1a", 0, 0, 0], ["Ga", "1b", 0, 0, 0.5], ["Al", "1d", 0.5, 0.5, 0.5], ["Al", "4i", 0, 0.5, 0.2249]], "relaxed_in": "r²SCAN", "starting_structure": "a calculated one from the Alexandria database"}, "ground_state": {"method": "r²SCAN", "program": "our DFT code", "energy_above_hull_meV_per_atom": 100, "magnetic_order": "none"}, "run_times": {"this_property": ["Our DFT code, r²SCAN single point with Bader charges (7 atoms, 810 k-points): 15 s on 4 vCPUs (AMD EPYC)."]}}